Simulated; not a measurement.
{"formula": "YS2", "space_group": "C2/m", "property": "lattice thermal conductivity", "of": {"temperature_K": 300}, "method": {"name": "the phonons' Boltzmann equation with three-phonon, four-phonon and isotope scattering, and wave-like tunnelling between branches, on forces from r²SCAN", "program": "The DFT code, phono3py 4.13 and FourPhonon 1.3, with our own scripts for the force constants", "known_error": "In our test of r²SCAN near 300 K on 44 crystals that are bonded in three dimensions, it lay typically 13% above single crystals' measured values and 50% above polycrystals', and one in ten was off by a factor of 2."}, "notes": ["The conductivity is a mean over directions, for the perfect lattice as it is at 0 K, whether or not that survives to this temperature.", "The force constants were fitted to the forces in 244 randomly displaced supercells, with Born charges found by perturbation theory with r²SCAN.", "The strongest bonds set the cubic forces' share, which says little of a loosely held atom.", "The carriers' medians are weighted by the heat that each mode carries, and that of the free path needn't be the product of the other two. These medians follow whichever modes still carry the heat, so more scattering can raise them.", "Branches are counted from the lowest at each wavevector.", "The phonons' mesh has 2,142 wavevectors, and a listed mode's share of the heat is that of all its equivalent wavevectors together. The modes nearest Γ also stand for the longer waves that the mesh misses, so their shares, and those of the lowest frequencies, depend on the mesh.", "Tunnelling between branches is in the conductivity, and is left out of the shares of the heat and of the medians.", "The grains' walls are taken to scatter every phonon. The values by axis within one grain include tunnelling.", "An element's sites are numbered in the order in which the structure lists them.", "Wavevectors q are in the reciprocal axes of the conventional cell.", "The remaining notes are on the crystal's structure and ground state.", "The gap in r²SCAN is typically 20 to 30% too narrow, by our tests."], "structure": {"cell": {"a": 8.836, "b": 4.281, "c": 7.324, "beta": 95.53}, "sites": [["Y", "4i", 0.1779, 0, 0.2216], ["S", "4i", 0.1365, 0, 0.8466], ["S", "4i", 0.3925, 0, 0.5449]], "relaxed_in": "r²SCAN", "starting_structure": "a calculated one from the Open Quantum Materials Database"}, "values": {"conductivity_W_per_m_K": 8.2, "conductivity_by_axis_W_per_m_K": {"a": 9.2, "b": 7.5, "c": 7.9}, "isotopically_pure_conductivity_W_per_m_K": 8.2, "conductivity_in_100_nm_grains_W_per_m_K": 5.3, "conductivity_by_axis_within_one_100_nm_grain_W_per_m_K": {"a": 6.0, "b": 4.8, "c": 5.1}, "frequency_below_which_heat_is_carried_in_100_nm_grains_cm-1": {"50%": 87, "90%": 181}, "percent_of_heat_by_the_lowest_three_branches_in_100_nm_grains": 64, "lattice_thermal_diffusivity_mm2_per_s": 5.0, "isochoric_heat_capacity_MJ_per_m3_K": 1.63, "heat_carriers": {"median_free_path_nm": 36, "median_speed_km_per_s": 2.8, "median_lifetime_ps": 11, "percent_of_heat_capacity_that_carries_half_the_heat": 2.0}, "frequency_below_which_heat_is_carried_cm-1": {"50%": 70, "90%": 155}, "percent_of_heat_by_frequency_cm-1": {"0 to 20": 7, "20 to 40": 17, "40 to 60": 17, "60 to 80": 16, "80 to 100": 15, "100 to 120": 9, "120 to 140": 6, "140 to 160": 3, "160 to 180": 3, "180 to 200": 2, "over 200": 5}, "percent_of_heat_by_branch": {"1": 25, "2": 24, "3": 25, "4": 9, "5": 6, "6": 4, "7 to 18": 7}, "modes_that_carry_the_most_heat": [{"branch": 3, "at": "q = (0, 1/17, 0)", "equivalent_wavevectors": 2, "frequency_cm-1": 23, "speed_km_per_s": 4.9, "lifetime_ps": 120, "percent_of_heat": 1.7}, {"branch": 3, "at": "q = (0, 1/17, 1/9)", "equivalent_wavevectors": 4, "frequency_cm-1": 38, "speed_km_per_s": 5.5, "lifetime_ps": 47, "percent_of_heat": 1.6}, {"branch": 3, "at": "q = (1/7, 1/17, 0)", "equivalent_wavevectors": 4, "frequency_cm-1": 42, "speed_km_per_s": 5.9, "lifetime_ps": 34, "percent_of_heat": 1.3}, {"branch": 2, "at": "q = (0, 1/17, 0)", "equivalent_wavevectors": 2, "frequency_cm-1": 15, "speed_km_per_s": 3.3, "lifetime_ps": 220, "percent_of_heat": 1.3}, {"branch": 3, "at": "q = (0, 0, 1/9)", "equivalent_wavevectors": 2, "frequency_cm-1": 28, "speed_km_per_s": 5.4, "lifetime_ps": 66, "percent_of_heat": 1.2}, {"branch": 3, "at": "q = (1/7, 0, 0)", "equivalent_wavevectors": 2, "frequency_cm-1": 35, "speed_km_per_s": 6.5, "lifetime_ps": 41, "percent_of_heat": 1.2}, {"branch": 2, "at": "q = (1/7, 1/17, 0)", "equivalent_wavevectors": 4, "frequency_cm-1": 25, "speed_km_per_s": 3.5, "lifetime_ps": 79, "percent_of_heat": 1.1}, {"branch": 1, "at": "q = (1/7, 0, 0)", "equivalent_wavevectors": 2, "frequency_cm-1": 16, "speed_km_per_s": 2.9, "lifetime_ps": 180, "percent_of_heat": 1.1}], "heat_capacity_weighted_anharmonic_linewidth_percent_of_frequency": 1.3, "cubic_forces_at_classical_thermal_displacements_percent_of_harmonic": 18, "four_phonon_percent_of_heat_carrying_phonons_scattering": 4, "tunnelling_percent_of_conductivity": 2}, "ground_state": {"method": "r²SCAN", "program": "dft", "energy_above_hull_meV_per_atom": 3, "magnetic_order": "none"}, "notes_on_the_results": {"notes": ["The conductivity would be 4% higher without four-phonon scattering, and 1% lower in the relaxation-time approximation.", "Our own correction for the longest sound waves, which phono3py's mesh samples poorly, gives 9% of the conductivity.", "By the fitted force constants, the lowest optical mode at Γ is 88 cm⁻¹, moving the atoms mostly along b, with 77% of its kinetic energy on Y and 23% on S (12% on S1 and 11% on S2); and the lowest mode of the waves that double the cell, at q = (0, 0, 1/2), is 64 cm⁻¹, moving the atoms mostly along b, with 61% of its kinetic energy on Y and 39% on S (25% on S2 and 14% on S1). A mode can be low because its atoms are heavy, so these shares needn't show which atom is held most loosely.", "A separate calculation of its harmonic spectrum, by frozen waves, found no imaginary mode at its own wavevectors."]}, "run_times": {"this_property": ["Drawing of randomly displaced supercells: 1 s on 4 vCPUs (AMD EPYC).", "r²SCAN single point, 236 runs: from 9 s (18 atoms, 16 k-points) to 35 s (30 atoms, 12 k-points) on 4 vCPUs (AMD EPYC), summing to 61 min.", "r²SCAN single point, 12 runs: from 6 s to 12 s (both of those: 30 atoms, 16 k-points) on 16 vCPUs (AMD EPYC), summing to 1.9 min.", "r²SCAN DFPT permittivity and Born charges with their ground state (6 atoms, 108 k-points, further k-points of its own for the field's response): 7 s on 4 vCPUs (AMD EPYC 9R05).", "phono3py and FourPhonon, phonon Boltzmann transport with three-phonon scattering and randomly sampled four-phonon processes, after a fit of force constants to given forces (6 atoms, 2,142 three-phonon q-points): 6.4 min on 16 vCPUs (AMD EPYC).", "Together these used 6.3 vCPU-hours."]}}